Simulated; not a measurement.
{"step": "I2* → 2 I*", "face": "TaSi₂(10-12)", "about": "Part of a network of reactions for the thermal atomic layer deposition of TaSi2 on itself. The slab was cut from the crystal at rev-vdW-DF2's lattice (a = 4.800, c = 6.586 Å), and is 7.6 Å thick, with its lowest 52% of atoms held and Si outermost. In rev-vdW-DF2 it had the lowest surface energy of 24 endings of 6 low-index faces that aren't polar, each in its smallest cell, at chemical potentials midway between those of the film's equilibria with its two neighbouring solids. In rev-vdW-DF2's tests of this slab with Cl, CO and an adatom, a finer k-mesh than the energies' moved an energy of adsorption by up to 0.009 eV (0.6%), a wider cell (where the site was the same) by 0.01 eV (0.7%), and more held layers by 0.06 eV (3.8%), where the percentages are of those energies' mean size.", "method": "Plane-wave PAW DFT in our DFT code. rev-vdW-DF2 made the structures and vibrations, from starts that learned potentials proposed, and r²SCAN+rVV10, optB88-vdW and RPBE are single points on those structures. optB88-vdW is close kin to rev-vdW-DF2, so their agreement shows little, and RPBE has no dispersion, so it binds large fragments too weakly. A star marks what is adsorbed. Each fragment is alone in its cell on a clean face, where a film that grows is crowded and rough. Energies are electronic, with no zero-point energy unless they say so. The slab is Ta27Si60, with its lowest 45 atoms held, in a cell of 1.53 nm² by 25 Å, with a dipole correction. Its k-mesh is 2×2 shifted for structures and 3×3 shifted for energies, which are extrapolated from a Gaussian smearing of 0.2 eV. Each energy had a search for lower electronic states. rev-vdW-DF2's also tested for a magnet, and the other methods have spin only where it found one. Wavenumbers are with the slab held still, so by the reduced mass the stretch of a bond to one of its atoms is too low, by up to about half where that atom is much the lighter. Reactants and products are each at their lowest found, and apart, from runs that aren't among those timed here. Free molecules and solids were relaxed in rev-vdW-DF2 too, in cells and meshes of their own, and each method has one cutoff for them and the slab. Atoms count as bonded within 1.22 times the sum of their covalent radii plus 0.1 Å, and hollows of different stacking aren't told apart.", "search": "The learned potential PET-MAD began 18 scans and 40 guesses with the bonds half made, and refined the lowest, which it also tried at 24 other places. Another learned potential climbed from 32 copies of the lowest tops. DFT tried 4 of the lowest paths, and a lower one may exist. Moves between sites and conformers are taken to be faster than the step. One calculator jumped between all these structures, which is the likely cause of any warning on its trajectory's energy.", "known_errors": ["Against 15 barriers of small molecules on Ru, Rh, Ir and NiAl, derived from measurements (three are those of functionals that match molecular beams, one of them RPBE), the mean absolute error was 0.41 eV (46% of the mean size) in rev-vdW-DF2, 0.50 (55%) in r²SCAN+rVV10, 0.35 (39%) in optB88-vdW and 0.16 (18%) in RPBE. On average rev-vdW-DF2 put the 7 from the gas 0.56 eV (77%) too low, the 5 splittings on the surface 0.29 eV (31%) too low and the 3 recombinations 0.28 eV (22%) too high. In rev-vdW-DF2, 29 differences between them of over 0.2 eV (0.87 on average) were 58% off, and 86% had the right sign. So rev-vdW-DF2 missed our pass mark (0.2 eV and 25%, with differences under 50% off and 85% right in sign). RPBE met it. Trends between faces are barely tested. No measured case had a halogen, a precursor or a large ligand, or was on Mo or a silicide.", "A random 162 steps were searched again on PET-MAD alone, about three times as hard and from another seed. In rev-vdW-DF2 its top was over 0.1 eV lower (about 14% of a typical barrier) in 24, and that much higher in 11. Only 10 of the lower ones were converged saddles that lead to the products, and those were at most 0.5 eV lower.", "As a test of the program alone, VASP made r²SCAN+rVV10 single points on the same structures for 1099 steps of smaller fragments without spin. Its barriers differed from our DFT code's by a mean 0.004 eV (0.6% of their mean size), and by at most 0.03."], "outcome": "The top is a saddle that was converged on DFT's forces, with a negative curvature along its mode. DFT relaxations from its two sides gave the structures before and after it. Those could stop at 0.05 eV/Å, so either may be a shelf and no true minimum. The saddle's mode hardly changes the reacting I–I distance, so it's mainly another motion, such as a turn, a slide or an approach to the slab.", "top_above_the_reactants_eV": {"rev-vdW-DF2": 0.04, "r²SCAN+rVV10": 0.05, "optB88-vdW": 0.03, "RPBE": 0.15, "range": "0.12 eV, of values near zero (0.02 eV without RPBE)"}, "top_above_the_free_molecule_eV": {"rev-vdW-DF2": -0.7, "r²SCAN+rVV10": -0.68, "optB88-vdW": -0.74, "RPBE": -0.14, "range": "0.60 eV, 106% of their mean size (0.06 eV without RPBE)", "signs": "agree"}, "reaction_energy_eV": {"rev-vdW-DF2": -2.58, "r²SCAN+rVV10": -2.81, "optB88-vdW": -2.53, "RPBE": -1.78, "range": "1.03 eV, 42% of their mean size (0.28 eV without RPBE)", "signs": "agree"}, "rates": {"about": "By transition-state theory, at kT/h over the highest in free energy of the top and the two sides, with no tunnelling, diffusion or count of equivalent paths. Where two fragments meet, a constant is per site, and is to be multiplied by both coverages. The adsorbate's atoms vibrate harmonically on a rigid slab, with imaginary modes and those under 50 cm⁻¹ raised to that, which understates the entropy of what is loosely bound.", "°C": [200, 300, 400], "forward": {"rev-vdW-DF2_zero_point_change_to_the_top_eV": 0.0, "rev-vdW-DF2_prefactor_over_the_top_at_300_°C_per_s": "1.2e+12", "log10_rate_constant_per_s": {"rev-vdW-DF2": [11.7, 11.7, 11.8], "r²SCAN+rVV10": [11.5, 11.6, 11.7], "optB88-vdW": [11.8, 11.8, 11.9], "RPBE": [10.5, 10.8, 11.0], "range": [1.3, 1.0, 0.9], "range_without_RPBE": [0.3, 0.2, 0.2]}}, "backward": {"rev-vdW-DF2_zero_point_change_to_the_top_eV": -0.01, "rev-vdW-DF2_prefactor_over_the_top_at_300_°C_per_s": "9.1e+12", "log10_rate_constant_per_s": {"rev-vdW-DF2": [-14.8, -10.0, -6.5], "r²SCAN+rVV10": [-17.4, -12.1, -8.4], "optB88-vdW": [-14.2, -9.5, -6.1], "RPBE": [-7.5, -3.9, -1.4], "range": [9.9, 8.2, 7.0], "range_without_RPBE": [3.2, 2.6, 2.3]}}, "from_the_gas": {"about": "Of an ideal gas that is trapped at every collision, and then either leaves or takes this step, on 15 sites a nm².", "collisions_per_site_and_s_at_10_Pa": [5100.0, 4600.0, 4200.0], "log10_chance_per_collision": {"rev-vdW-DF2": [0.0, 0.0, 0.0], "r²SCAN+rVV10": [0.0, 0.0, 0.0], "optB88-vdW": [0.0, 0.0, 0.0], "RPBE": [-2.3, -2.4, -2.4], "range": [2.3, 2.4, 2.4], "range_without_RPBE": [0.0, 0.0, 0.0]}}}, "in_rev-vdW-DF2": {"apart": {"I2*": "I to 2 Si", "I*": "I to 1 Si and 2 Ta"}, "along_the_path": {"before": {"eV_against_the_top_on_the_structures_mesh": -0.03, "parting_I1–I2_Å": 2.92, "bonded": "I to 2 Si"}, "top": {"eV_against_the_top_on_the_structures_mesh": 0.0, "parting_I1–I2_Å": 3.04, "bonded": "I to 2 Si"}, "after": {"eV_against_the_top_on_the_structures_mesh": -1.49, "parting_I1–I2_Å": 4.78, "bonded": "I to 1 Si (×2)"}}, "at_the_top": {"bonds_to_the_slab_Å": {"I2–Si(s)": [2.66, 2.94]}, "own_bonds_Å": {"I1–I2": 3.04}, "bader_charge_e": -0.41, "bader_charges_e": {"I1": -0.29, "I2": -0.12}, "work_function_eV": {"clean": 4.94, "with_it": 5.56}, "largest_move_of_a_slab_atom_Å": 0.24, "wavenumbers_cm-1": "12i 7 31 42 100 104", "structure_Å": "I1 0.00 0.00 3.91; I2 -0.97 -2.26 2.13; Si(s) -1.16 -3.32 -0.61; Si(s) -0.55 -0.74 -0.02"}}, "notes": ["No barrier was sought between the gas and its adsorbed state."], "notes_on_the_results": {"doubts": ["I* moves an atom of the slab by 1.39 Å, so it doesn't simply lie on the face as that was cut."]}, "run_times": ["a search for a fragment's poses with the learned potential PET-MAD (89 atoms): 276 s on 16 vCPUs (AMD EPYC).", "a search for a step's saddles with the learned potential PET-MAD (89 atoms): 2,204 s on 16 vCPUs (AMD EPYC).", "rev-vdW-DF2 search for a saddle and its ends in our DFT code, with the learned potential PET-MAD choosing the steps, 2 runs (89 atoms): 920 to 2,080 s each on 16 vCPUs (AMD EPYC).", "rev-vdW-DF2 relaxation of a slab in our DFT code (87 atoms): 36 s on 16 vCPUs (AMD EPYC).", "rev-vdW-DF2 single point on a slab in our DFT code, with a search for lower electronic states, 3 runs (87 to 89 atoms): 24 to 400 s each on 16 vCPUs (AMD EPYC).", "r²SCAN+rVV10 single point on a slab in our DFT code, with a search for lower electronic states, 2 runs (87 to 89 atoms): 135 to 261 s each on 16 vCPUs (AMD EPYC).", "optB88-vdW single point on a slab in our DFT code, with a search for lower electronic states, 2 runs (87 to 89 atoms): 43 to 122 s each on 16 vCPUs (AMD EPYC, Intel Xeon).", "RPBE single point on a slab in our DFT code, with a search for lower electronic states, 2 runs (87 to 89 atoms): 48 to 79 s each on 16 vCPUs (AMD EPYC).", "searches for saddles and their ends with a learned potential, and not DFT (89 atoms): 18 s on one shared H100.", "rev-vdW-DF2 force constants of an adsorbate by finite differences in our DFT code (89 atoms): 301 s on 16 vCPUs (AMD EPYC)."]}